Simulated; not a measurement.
{"formula": "CaYRhGa", "space_group": "Amm2", "property": "plasma frequency and Fermi velocity", "method": {"name": "r²SCAN", "program": "The DFT code and BoltzTraP2 26.3.1", "known_error": "In our tests on 28 metals, its plasma frequencies missed the measured ones by 13% in the median and were mostly too high, most of all in the magnets Fe and FeSn, at 1.7 and 2.6 times the measured."}, "notes": ["BoltzTraP2 interpolated the bands from 347 irreducible k-points. The sums over the Fermi surface are at 300 K, without spin–orbit coupling. The plasma frequency is Drude's, unscreened. All electrons are taken to have one mean free path λ, which isn't calculated. Correlations that make electrons heavier are left out."], "values": {"plasma_frequency_eV": 3.62, "rms_fermi_velocity_1e5_m_per_s": 4.24, "resistivity_times_mean_free_path_1e-16_ohm_m2": 16.6, "lowest_plasma_frequency_eV": 3.3, "highest_plasma_frequency_eV": 3.8, "resistivity_times_mean_free_path_along_best_axis_1e-16_ohm_m2": 15.3, "resistivity_times_mean_free_path_along_worst_axis_1e-16_ohm_m2": 19.1}, "structure": {"cell": {"a": 4.03, "b": 4.103, "c": 11.253}, "sites": [["Ca", "2a", 0, 0, 0], ["Y", "2b", 0.5, 0, 0.2878], ["Rh", "2a", 0, 0, 0.7243], ["Ga", "2b", 0.5, 0, 0.5878]], "relaxed_in": "r²SCAN", "starting_structure": "a calculated one from the Alexandria database"}, "ground_state": {"method": "r²SCAN", "program": "dft", "energy_above_hull_meV_per_atom": 81, "magnetic_order": "none"}, "notes_on_the_results": {"notes": ["The plasma frequency is 3.80 eV along a, 3.73 along b and 3.30 along c, with a root mean square of 3.62. On their own k-mesh, these sums have 0.65 states per eV and atom at the Fermi level.", "The resistivity times λ is 15.3 × 10⁻¹⁶ Ω m² along b, 15.9 along a and 19.1 along c, with a harmonic mean of 16.6."]}, "run_times": {"this_property": ["r²SCAN single point with band energies, 3 runs (4 atoms, 480 k-points): from 16 s (bands at 149 k-points) to 32 s (bands at 320 k-points) on 4 vCPUs (AMD EPYC), summing to 66 s.", "BoltzTraP2, band interpolation and Boltzmann transport, 2 runs (4 atoms, 4 bands): 4 s (149 irreducible k-points) and 5 s (347 irreducible k-points) on 4 vCPUs (AMD EPYC).", "Together these used 5.0 vCPU-minutes."]}}